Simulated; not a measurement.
{"formula": "K2SiP2", "space_group": "Ibam", "property": "Seebeck coefficient against doping and temperature", "of": {"carriers": "electrons"}, "method": {"name": "Boltzmann equation at a constant relaxation time, on HSE06's bands with spin–orbit coupling, as our own script fitted them to its levels and r²SCAN's", "program": "The DFT code and BoltzTraP2 26.3.1", "known_error": "In our only tests with gaps over 1 eV in r²SCAN, on three oxides and TiCoSb, whose gaps reach 2.2 eV, it fell short of all 14 measured coefficients, typically by a third."}, "notes": ["BoltzTraP2 interpolated the bands from 239 k-points that symmetry leaves distinct, and misses further points near the edges by about 2 meV.", "Each mass is that of one parabolic band with as many electrons and the same conductivity or Seebeck coefficient.", "The values without an axis are for grains of all orientations side by side.", "While one sign of carrier conducts, the coefficient depends on how the relaxation time changes with energy, and not on its length. The second set of values has scattering in proportion to the density of states, which in doped crystals missed measurements by more, nearly always falling short, and sometimes had the wrong sign.", "Doping only moves the Fermi level in the static crystal's bands, which is crude at 10²¹ per cm³. Phonon drag and polarons are left out, and whether the crystal can be so doped or so heated isn't calculated.", "The remaining notes are on the crystal's structure and ground state.", "The gap in r²SCAN+rVV10 is typically 20 to 30% too narrow, by our tests."], "caution": "Some of these results are doubtful; see the notes after them.", "values": {"net_doping_per_cm3": [1e+18, 1e+19, 1e+20, 1e+21], "seebeck_coefficient_microvolt_per_K": {"300 K": [-521, -324, -145, -44], "600 K": [-614, -417, -226, -92], "900 K": [-678, -480, -286, -129]}, "seebeck_coefficient_with_scattering_by_density_of_states_microvolt_per_K": {"300 K": [-469, -274, -103, 9], "600 K": [-554, -357, -167, -22], "900 K": [-607, -409, -215, -59]}, "seebeck_coefficient_by_axis_microvolt_per_K": {"a": {"300 K": [-516, -319, -140, -34], "600 K": [-606, -408, -217, -71], "900 K": [-659, -461, -267, -96]}, "b": {"300 K": [-521, -324, -142, -14], "600 K": [-598, -400, -206, -41], "900 K": [-643, -444, -248, -75]}, "c": {"300 K": [-524, -328, -148, -56], "600 K": [-624, -426, -236, -110], "900 K": [-695, -497, -304, -149]}}, "conductivity_over_relaxation_time_1e18_per_ohm_m_s": {"300 K": [0.039, 0.39, 3.8, 27], "600 K": [0.036, 0.36, 3.5, 27], "900 K": [0.031, 0.31, 3.1, 25]}, "conductivity_over_relaxation_time_by_axis_1e18_per_ohm_m_s": {"a": {"300 K": [0.038, 0.38, 3.6, 24], "600 K": [0.033, 0.33, 3.2, 22], "900 K": [0.027, 0.27, 2.6, 19]}, "b": {"300 K": [0.019, 0.19, 1.8, 9.6], "600 K": [0.016, 0.16, 1.6, 8.5], "900 K": [0.013, 0.13, 1.2, 7.3]}, "c": {"300 K": [0.06, 0.6, 6.0, 48], "600 K": [0.058, 0.57, 5.7, 49], "900 K": [0.054, 0.54, 5.3, 49]}}, "fermi_level_above_the_conduction_band_bottom_eV": {"300 K": [-0.09, -0.03, 0.05, 0.25], "600 K": [-0.24, -0.12, 0.01, 0.22], "900 K": [-0.42, -0.24, -0.05, 0.2]}, "conductivity_mass_in_electron_masses": {"300 K": [0.72, 0.72, 0.74, 1.0], "600 K": [0.79, 0.79, 0.81, 1.1], "900 K": [0.9, 0.9, 0.92, 1.1]}, "seebeck_mass_in_electron_masses": {"300 K": [1.2, 1.2, 1.2, 1.5], "600 K": [1.3, 1.3, 1.3, 1.6], "900 K": [1.4, 1.4, 1.4, 1.6]}, "highest_power_factor_over_relaxation_time_1e10_W_per_m_K2_s": {"300 K": 8.0, "600 K": 22, "900 K": 42}, "doping_at_that_power_factor_per_cm3": {"300 K": 1e+20, "600 K": 1e+21, "900 K": 1e+21}, "seebeck_coefficient_at_that_power_factor_microvolt_per_K": {"300 K": -134, "600 K": -92, "900 K": -129}, "with_a_coefficient_of_at_least_100_microvolt_per_K": {"highest_power_factor_over_relaxation_time_1e10_W_per_m_K2_s": {"600 K": 22}, "doping_at_that_power_factor_per_cm3": {"600 K": 8e+20}, "seebeck_coefficient_at_that_power_factor_microvolt_per_K": {"600 K": -100}}, "gap_of_these_bands_eV": 1.98}, "structure": {"cell": {"a": 6.805, "b": 12.898, "c": 6.071}, "sites": [["K", "8j", 0.1603, 0.3536, 0], ["Si", "4a", 0, 0, 0.25], ["P", "8j", 0.1666, 0.0968, 0]], "relaxed_in": "r²SCAN+rVV10", "starting_structure": "a calculated one from the Materials Project"}, "ground_state": {"method": "r²SCAN+rVV10", "program": "dft", "energy_above_hull_meV_per_atom": 0, "magnetic_order": "none"}, "notes_on_the_results": {"notes": ["The bands are r²SCAN's, corrected by a fit to HSE06's own levels at 47 k-points. Near the edges the fit misses a point that is left out of it by about 1 meV, on average.", "The bands have a gap of 1.98 eV, against a gap of 1.53 eV in r²SCAN with spin–orbit coupling.", "Within 0.3 eV of their bottom, the conduction bands have minima at a point near k = (0, 0, 0.58) (2 valleys). Here k is in the reciprocal axes of the conventional cell. Valleys with a barrier of under 15 meV between them count as one.", "The highest power factor is sought among the dopings of 10¹⁷ to 10²¹ per cm³ that give the coefficient the carriers' own sign, and leave the Fermi level within 0.5 eV of the gap. At 600 and 900 K it is still rising at one of those limits. At 600 K its coefficient is under 100 μV/K in size, so the carriers' own conduction of heat would leave a poor thermoelectric."]}, "run_times": {"this_property": ["r²SCAN single point, 2 runs (10 atoms): 6 s (32 k-points) and 10 s (147 k-points) on 4 vCPUs (AMD EPYC).", "r²SCAN single point with band energies, 3 runs (10 atoms, 32 k-points): from 7 s (bands at 10 k-points) to 14 s (bands at 64 k-points) on 4 vCPUs (AMD EPYC), summing to 30 s.", "r²SCAN+SOC single point with band energies, 4 runs (10 atoms, 32 k-points): from 7 s (bands at 8 k-points) to 39 s (bands at 149 k-points) on 16 vCPUs, summing to 80 s.", "Gaussian-process model of a hybrid's correction to the bands, 3 runs: 1 to 2 s each on 4 vCPUs (AMD EPYC), summing to 4 s.", "HSE06+SOC single point with band energies, 2 runs (10 atoms, 3×3×3 k-mesh, light settings): 81 s (bands at 17 k-points) and 1.7 min (bands at 22 k-points) on 16 vCPUs (AMD EPYC).", "BoltzTraP2, band interpolation and Boltzmann transport (10 atoms, 6 bands, 239 irreducible k-points): 5 s on 4 vCPUs (AMD EPYC).", "BoltzTraP2, band interpolation and search for valleys (10 atoms, 6 bands, 239 irreducible k-points): 3 s on 4 vCPUs (AMD EPYC).", "Together these used 75 vCPU-minutes."]}}